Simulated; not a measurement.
{"formula": "LaPtSn2", "space_group": "Cmcm", "property": "electric field gradients and quadrupole couplings", "method": {"name": "r²SCAN", "program": "dft", "known_error": "These runs use's own PAW data, which differ from the ground state's."}, "notes": ["The gradients are for atoms at rest. Vzz is the tensor's principal value of largest size. A coupling is the size of eQVzz/h, for the isotope's tabulated quadrupole moment Q (Stone, IAEA, INDC(NDS)-0833, 2021). A site's number counts its element's sites in the structure's order.", "Spin–orbit coupling is left out, which can move the gradients at and beside Pt and Sn. In our tests it moved some heavy elements' by next to nothing, and Bi's in Bi₂Se₃ by over half.", "We haven't compared a gradient at Pt with measurement, so the known error doesn't cover it."], "caution": "Some of these results are doubtful; see the notes after them.", "structure": {"cell": {"a": 4.688, "b": 17.806, "c": 9.528}, "sites": [["La", "4a", 0, 0, 0], ["La", "4c", 0, 0.2031, 0.25], ["Pt", "8f", 0, 0.3509, 0.5045], ["Sn", "4c", 0, 0.4161, 0.25], ["Sn", "4c", 0, 0.5741, 0.25], ["Sn", "8f", 0, 0.1982, 0.5927]], "relaxed_in": "r²SCAN", "starting_structure": "a calculated one from the Alexandria database"}, "values": {"sites": {"La1": {"Vzz_1e21_V_per_m2": 5.25, "asymmetry": 0.7, "isotope": "139La", "quadrupole_coupling_size_MHz": 26.2, "highest_NQR_line_MHz": 5.31}, "La2": {"Vzz_1e21_V_per_m2": 3.46, "asymmetry": 0.89, "isotope": "139La", "quadrupole_coupling_size_MHz": 17.2, "highest_NQR_line_MHz": 3.38}, "Pt": {"Vzz_1e21_V_per_m2": 5.14, "asymmetry": 0.84, "Vzz_axis": "towards a neighbouring Sn"}, "Sn1": {"Vzz_1e21_V_per_m2": -15.2, "asymmetry": 0.36}, "Sn2": {"Vzz_1e21_V_per_m2": 10.8, "asymmetry": 0.33}, "Sn3": {"Vzz_1e21_V_per_m2": 16.0, "asymmetry": 0.13}}}, "ground_state": {"method": "r²SCAN", "program": "dft", "energy_above_hull_meV_per_atom": 0, "magnetic_order": "none"}, "notes_on_the_results": {"notes": ["By Löwdin's projections in the DFT code, Pt's d orbitals hold 9.03 electrons, and dxy + dx²−y² − (dxz + dyz)/2 − dz² is +0.01, with z along the axis of Vzz. These counts move charge from anions to cations, so they compare only between sites with like neighbours, and to about 0.03 electron. A positive imbalance makes Vzz more positive, but uneven p orbitals, which aren't counted, often outweigh it.", "The gradient at Pt is what is left of large parts that cancel.", "At La1, La2, Sn1, Sn2 and Sn3, a coarser mesh of k-points may change the gradient by up to a quarter, or by 0.04 × 10²¹ V/m² where it is small.", "Where the asymmetry is near 1, Vzz's sign and axis say little."]}, "run_times": {"this_property": ["r²SCAN single point with electric field gradients (16 atoms, 540 k-points): 76 s on 4 vCPUs (AMD EPYC).", "r²SCAN single point with electric field gradients on a coarser k-mesh as a check (16 atoms, 270 k-points): 1.9 min on 4 vCPUs (Intel Xeon).", "r²SCAN single point (16 atoms, 270 k-points): 26 s on 16 vCPUs (AMD EPYC).", "Together these used 20 vCPU-minutes."]}}